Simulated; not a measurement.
{"formula": "CsTlCaCl6", "space_group": "P312", "property": "spin–orbit splittings at the band edges", "method": {"name": "r²SCAN with spin–orbit coupling", "program": "dft", "known_error": "In our tests on 11 semiconductors with no atom heavier than tellurium, r²SCAN's split-off energies were typically 5% under the measured ones (in Carrier and Wei, arXiv:cond-mat/0403409), while its gaps are usually too narrow, and its spin splittings have had only one test against measurement (Sakano et al., arXiv:1205.3005)."}, "notes": ["The bands, and so the gap, were made self-consistent with spin–orbit coupling, with no atom moved.", "Coordinates of k are in the reciprocal axes of the conventional cell.", "The remaining notes are on the crystal's structure and ground state.", "The gap of a halide in r²SCAN+rVV10 is typically 25 to 35% too narrow, by our tests."], "values": {"r²SCAN_gap_without_the_coupling_eV": 3.02, "r²SCAN_gap_with_the_coupling_eV": 3.02, "valence_top_at": "near k = (0, 0, 0.17)", "conduction_bottom_at": "Γ", "valence_spin_splitting_meV": 12, "valence_spin_splitting_coefficient_α_eV_Å": 0.07, "conduction_spin_splitting_meV": 0, "conduction_spin_splitting_coefficient_α_eV_Å": "under 0.05"}, "structure": {"cell": {"a": 6.939, "c": 7.551}, "sites": [["Cs", "1a", 0, 0, 0], ["Tl", "1d", "1/3", "2/3", 0.5], ["Ca", "1f", "2/3", "1/3", 0.5], ["Cl", "6l", 0.0132, 0.3801, 0.2977]], "relaxed_in": "r²SCAN+rVV10", "starting_structure": "a calculated one from the Alexandria database"}, "ground_state": {"method": "r²SCAN+rVV10", "program": "dft", "energy_above_hull_meV_per_atom": 45, "magnetic_order": "none"}, "notes_on_the_results": {"notes": ["Without the coupling, neither edge is a threefold level that lies clear of the other bands, so no split-off energy is given.", "Spins at the valence edge: the band's two branches lie 12 meV apart. The edge lies 0.139 Å⁻¹ from Γ, where time reversal makes them meet, and 5.7 meV higher than the band there. Near Γ they part by 2αk, with a linear coefficient α of 0.07 eV Å along [0 0 1] and next to nothing across it. The spins keep mostly to one axis, along [0 0 1]. Their component along it makes up 100% of their squared length, with each direction of k weighted by its splitting squared. Rashba's pattern makes up 0% of the spins' squared length, with the same weights.", "Spins at the conduction edge: the band's two branches lie within 1 meV of each other. Near Γ they have no splitting that is linear in k, or one with a coefficient under 0.05 eV Å. The fit gives about 0.007, which is too small to be resolved here."]}, "run_times": {"this_property": ["r²SCAN single point, 2 runs (9 atoms): 6 s (48 k-points) and 9 s (150 k-points) on 4 vCPUs (AMD EPYC).", "r²SCAN single point with band energies, 3 runs (9 atoms, 48 k-points): from 18 s (bands at 14 k-points) to 28 s (bands at 11 k-points) on 4 vCPUs (Intel Xeon), summing to 72 s.", "r²SCAN+SOC single point with band energies (9 atoms, 48 k-points, with a search for the band edges over many further k-points): 50 s on 16 vCPUs (Intel Xeon).", "Together these used 19 vCPU-minutes."]}}